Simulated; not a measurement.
{"formula": "LiSr2YTe4", "space_group": "P2/m", "property": "relaxed structure and formation energy", "method": {"name": "r²SCAN+rVV10", "program": "dft"}, "notes": ["A learned potential took the relaxation's first steps, and DFT finished it. No distortion of lower symmetry was looked for, except any that an order of spins or orbitals brings, so the crystal may be unstable against one.", "The values with spin–orbit coupling rest on a further run, with no atom moved. All the others leave it out.", "The hull is built from a list of measured and predicted phases of these elements, in the same method. Most of those were relaxed by a learned potential and then loosely by DFT, which in a few left the potential's cell as it was.", "In our tests the cohesive energies of 22 transition metals missed by 0.4 eV per atom on average, and a compound carries its elements' errors in proportion.", "A label such as Sr1 counts that element's sites, in the structure's order.", "Our list of phases has no other structure of this formula, so none was compared.", "Without spin–orbit coupling, a narrow gap in r²SCAN+rVV10 of a compound of Sb, Te, Hg or Tl can be too wide as well as too narrow.", "With spin–orbit coupling a gap in r²SCAN+rVV10 is usually too narrow, so it needn't be nearer the real one than the gap without."], "values": {"formation_energy_eV_per_atom": -1.739, "energy_above_hull_meV_per_atom": 47, "cohesive_energy_eV_per_atom": 4.22, "band_gap_eV": 1.17, "gap_is_direct": true, "least_direct_gap_eV": 1.17, "density_g_per_cm3": 4.97, "volume_Å3_per_atom": 32.67, "magnetic_order": "none", "formation_energy_with_spin_orbit_eV_per_atom": -1.731, "band_gap_with_spin_orbit_eV": 0.9, "least_direct_gap_with_spin_orbit_eV": 0.9, "dimensions_of_bonding": 3, "is_polar": false, "nearest_neighbours_Å": {"Li–Te": 3.07, "Y–Te": 3.07, "Sr–Te": 3.29}, "neighbours": {"Li": "6 Te (2 at 3.07 and 4 at 3.13 Å) [LiTe₆ octahedron, angles 86 to 94°]", "Sr1": "6 Te (2 at 3.29 and 4 at 3.30 Å) [SrTe₆ octahedron, angles 87 to 93°]", "Sr2": "6 Te at 3.29 Å [SrTe₆ octahedron, angles 86 to 94°]", "Y": "6 Te (2 at 3.07 and 4 at 3.12 Å) [YTe₆ octahedron, angles 87 to 93°]", "Te1": "1 Li at 3.07 Å, 2 Y at 3.12 Å and 3 Sr (1 at 3.29 and 2 at 3.30 Å)", "Te2": "1 Y at 3.07 Å, 2 Li at 3.13 Å and 3 Sr at 3.29 Å"}, "lowest_mixture_of_other_formulas": [{"formula": "SrTe", "space_group": "Fm-3m", "share_of_atoms": 0.5, "formation_energy_eV_per_atom": -2.04, "structure_is_from": "the Materials Project"}, {"formula": "LiYTe2", "space_group": "R-3m", "share_of_atoms": 0.5, "formation_energy_eV_per_atom": -1.532, "structure_is_by_analogy": true}], "energy_above_that_mixture_meV_per_atom": 47}, "structure": {"cell": {"a": 7.812, "b": 4.53, "c": 7.806, "beta": 108.91}, "sites": [["Li", "1a", 0, 0, 0], ["Sr", "1e", 0.5, 0.5, 0], ["Sr", "1g", 0.5, 0, 0.5], ["Y", "1f", 0, 0.5, 0.5], ["Te", "2m", 0.227, 0, 0.7438], ["Te", "2n", 0.2282, 0.5, 0.2461]], "relaxed_in": "r²SCAN+rVV10", "before_relaxation": {"source": "a calculated one from the Alexandria database", "space_group": "P2/m", "cell": {"a": 7.857, "b": 4.564, "c": 7.864, "beta": 108.85}, "sites": [["Li", "1a", 0, 0, 0], ["Sr", "1e", 0.5, 0.5, 0], ["Sr", "1g", 0.5, 0, 0.5], ["Y", "1f", 0, 0.5, 0.5], ["Te", "2m", 0.2257, 0, 0.7435], ["Te", "2n", 0.2272, 0.5, 0.2457]]}}, "notes_on_the_results": {"notes": ["Through its 6 Te, Li shares edges with 2 Li, 6 Sr and 4 Y, and corners with 6 Sr. Through its 6 Te, Sr1 shares edges with 4 Li, 6 Sr and 2 Y, and corners with 6 Y. Through its 6 Te, Sr2 shares edges with 2 Li, 6 Sr and 4 Y, and corners with 6 Li. Through its 6 Te, Y shares edges with 4 Li, 6 Sr and 2 Y, and corners with 6 Sr.", "The formation energy is relative to bcc Li, fcc Sr (ferromagnetic in r²SCAN+rVV10, unlike the real metal; the moments lower that metal by about 8 meV per Sr atom), hcp Y (ferromagnetic in r²SCAN+rVV10, unlike the real metal; the moments lower that metal by about 40 meV per Y atom) and trigonal Te.", "No moments survive from a start with parallel spins.", "The band gap is direct, at Γ."], "on_the_method": {"known_error": "On compounds with a large volume per atom in our tests, it missed measured formation enthalpies by 0.06 eV per atom and volumes by 1.7% on average. Its competing phases and elements may have used any of our builds. Put on one zero, their energies agreed within 0.13 meV per atom in nine of ten, but about one magnetic run in fifty ended in another state."}}, "run_times": {"relaxation_and_ground_state": ["The learned potential PET-MAD, first guess at the structure, which DFT may not use (8 atoms): 9 s on 4 vCPUs (AMD EPYC).", "r²SCAN+rVV10 single point, 3 runs (8 atoms): from 10 s (32 k-points) to 25 s (128 k-points) on 4 vCPUs (Intel Xeon), summing to 46 s.", "r²SCAN+rVV10 relaxation (8 atoms, 32 k-points, 4 steps): 18 s on 4 vCPUs (Intel Xeon).", "r²SCAN+rVV10 single point with band energies (8 atoms, 32 k-points, bands at 94 k-points): 15 s on 16 vCPUs (Intel Xeon).", "r²SCAN+rVV10 single point with band energies (8 atoms, 32 k-points, bands at 5 k-points): 8 s on 4 vCPUs (Intel Xeon).", "r²SCAN+rVV10+SOC single point with band energies, 2 runs (8 atoms, 32 k-points): 5 s (bands at 10 k-points) and 7 s (with a search for the band edges over many further k-points) on 16 vCPUs (AMD EPYC).", "Together these used 13 vCPU-minutes."]}}